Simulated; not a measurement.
{"formula": "SrV(PO4)2", "space_group": "C2/m", "property": "effective masses", "method": {"name": "r²SCAN+U without spin–orbit coupling or phonons, as the bare bands' conductivity masses, averaged over each edge's carriers at 300 K", "program": "The DFT code and BoltzTraP2 26.3.1"}, "notes": ["A carrier's mass is the harmonic mean over directions.", "The distance to the next band is the least at one k-point, among the states within 0.1 eV of the edge.", "The masses are averaged over magnetic domains.", "The moments are held in their order, which a real crystal may have lost at 300 K. Another order, even of nearly the same energy, can halve or double a heavy mass.", "Values are capped at 50 mₑ. A heavier mass is only rough, and the interpolation's noise can make it far too light.", "These masses can depend strongly on the U, and with the same U two codes differed by a quarter in one of our tests. Real carriers in such a crystal may hop as small polarons, which are left out.", "The remaining notes are on the crystal's structure and ground state.", "r²SCAN+U can choose the wrong magnetic order, or give one to a crystal that really has none.", "A U can give moments to a compound with one d electron that really has none, as it does the metal SrVO₃, and VO₂, whose ions really pair."], "caution": "Some of these results are doubtful; see the notes after them.", "values": {"electron_mass_mₑ": 7.1, "electron_masses_by_direction_mₑ": {"along a": 3.6, "along b": 7.3, "normal to the ab plane": "over 50"}, "electron_density_of_states_mass_mₑ": 14, "effective_density_of_conduction_states_at_300_K_per_cm3": 1.3e+21, "distance_to_the_next_conduction_band_of_its_spin_eV": 0.05, "hole_mass_mₑ": 8.8, "hole_masses_by_direction_mₑ": {"along b": 3.3, "at 9° from [10−1]": 41, "at 4° from [101]": "over 50"}, "hole_density_of_states_mass_mₑ": 13, "effective_density_of_valence_states_at_300_K_per_cm3": 1.1e+21, "distance_to_the_next_valence_band_of_its_spin_eV": 0.56}, "structure": {"cell": {"a": 7.96, "b": 5.2, "c": 7.368, "beta": 94.61}, "sites": [["Sr", "2a", 0, 0, 0], ["V", "2c", 0, 0, 0.5], ["P", "4i", 0.3688, 0, 0.7158], ["O", "4i", 0.2277, 0, 0.5579], ["O", "4i", 0.3055, 0, 0.903], ["O", "8j", 0.0242, 0.2558, 0.3071]], "relaxed_in": "r²SCAN+U (U = 1 eV on V)", "starting_structure": "a calculated one from the Open Quantum Materials Database"}, "ground_state": {"method": "r²SCAN+U", "program": "dft", "energy_above_hull_meV_per_atom": 0, "magnetic_order": "antiferromagnetic"}, "notes_on_the_results": {"notes": ["Electrons: 3.56 mₑ along a, 7.29 along b and 150 normal to the ab plane, with a harmonic mean of 7.06. Their density-of-states mass, with all bands and valleys, is 14.0 mₑ. At the edge's own wavevector, the next band of its spin lies 0.21 eV higher. Among the states within 0.1 eV of the edge, that vertical distance falls to about 0.05 eV.", "Holes: 3.26 mₑ along b, 40.7 at 9° from [10−1] and 100 at 4° from [101], with a harmonic mean of 8.79. Their density-of-states mass, with all bands and valleys, is 12.7 mₑ. At the edge's own wavevector, the next band of its spin lies 1.00 eV lower. Among the states within 0.1 eV of the edge, that vertical distance falls to about 0.56 eV.", "The gap of these bands, 1.53 eV, is well under HSE06's, 3.14, but HSE06 can overstate the gaps of such compounds, so either may be the nearer.", "The magnetic cell is twice as large as the crystal's primitive cell. That folds the bands, so the next band can be the same one, brought from another wavevector."], "on_the_method": {"known_error": "We have no test on magnets or on bands as narrow as its electrons' and holes', whose masses depend strongly on the functional and the U, and whose real carriers often hop as small polarons."}}, "run_times": {"this_property": ["r²SCAN+U single point with band energies, 5 runs (24 atoms, 128 k-points, spin-polarised): from 20 s (bands at 1 k-point) to 54 s (bands at 304 k-points) on 16 vCPUs (AMD EPYC), summing to 3.4 min.", "BoltzTraP2, band interpolation and Boltzmann transport (24 atoms, 6 bands, 365 irreducible k-points): 4 s on 4 vCPUs (AMD EPYC).", "Together these used 55 vCPU-minutes."]}}